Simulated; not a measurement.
{"formula": "Sr2Ni3RhGe4", "space_group": "P-4m2", "property": "orbital make-up of the electronic states", "method": {"name": "r²SCAN, with Löwdin's projections of the states", "program": "our DFT code", "known_error": "In our tests on 61 crystals, our DFT code and VASP agreed within 0.05 eV on a centre and 1 point on a share nine times in ten, but another choice of orbitals often changes a share by 10 to 60% of itself, and typically moves a centre by 0.1 eV, or by 0.3 for an early metal's d and 0.7 for a metal's p."}, "notes": ["Our DFT code projects the states on free atoms' orbitals, made orthogonal by Löwdin's method, and our own script averages over energy, so counts and shares are approximate.", "A shell's centre is the mean energy of the middle 80% of its filled states, over all its element's atoms, and its marks are the means around their 10% and 90% points. Its count includes its share of the bonds, so a formally empty shell has one too.", "Energies are from the Fermi level, and states are counted down to −12 eV, or −17 for Ge 4s and Ge 4p. A shell may have gaps between its marks, so its centre is a mean and needn't be a level. Weight in a distant band can pull a mark far out, and the centre too.", "Densities of states are of both spins, and are converged to about 5%, except beside narrow peaks and in dips. Those at the Fermi level are averaged over about 0.1 eV, so beside a steep edge they take in its tail.", "The rest of the states lies in shells that aren't named, such as most elements' outer s, or in no orbital, as between the atoms. Most metals' empty p shells aren't projected on, so their neighbours' counts and shares take in part of that weight.", "The empty d shell of Sr is projected on for the shares, and not for the counts.", "The d shell of Sr is wide enough to take in part of the neighbours' states, so its weight at the Fermi level can be too high."], "caution": "The crystal's structure or ground state is in some doubt; see the notes after the results.", "structure": {"cell": {"a": 4.169, "c": 10.093}, "sites": [["Sr", "2g", 0, 0.5, 0.2552], ["Ni", "1a", 0, 0, 0], ["Ni", "2g", 0, 0.5, 0.6217], ["Rh", "1b", 0.5, 0.5, 0], ["Ge", "1c", 0.5, 0.5, 0.5], ["Ge", "1d", 0, 0, 0.5], ["Ge", "2g", 0, 0.5, 0.8711]], "relaxed_in": "r²SCAN", "starting_structure": "a calculated one from the Alexandria database"}, "values": {"filled_shells": {"Ni 3d": {"electrons_per_atom": 8.9, "centre_eV": -1.95, "lower_mark_eV": -3.3, "upper_mark_eV": -1.0}, "Rh 4d": {"electrons_per_atom": 8.4, "centre_eV": -2.89, "lower_mark_eV": -4.6, "upper_mark_eV": -1.3}, "Ge 4s": {"electrons_per_atom": 1.5, "centre_eV": -8.82, "lower_mark_eV": -10.5, "upper_mark_eV": -4.0}, "Ge 4p": {"electrons_per_atom": 3.1, "centre_eV": -3.13, "lower_mark_eV": -5.7, "upper_mark_eV": -0.6}}, "states_at_the_fermi_level_per_eV_per_atom": 0.49, "mean_states_per_eV_per_atom_in_ranges_from_the_fermi_level": {"−1.5 to 0 eV": 0.69, "−0.3 to 0 eV": 0.54, "0 to 0.3 eV": 0.51, "0 to 1.5 eV": 0.44}, "shares_at_the_fermi_level_percent": {"Ge 4p": 32, "Ni 3d": 30, "Sr 4d": 16, "Rh 4d": 12, "Ge 4s": 3, "the rest": 7}, "states_at_the_fermi_level_per_eV_per_atom_of_its_element": {"Sr 4d": 0.39, "Ni 3d": 0.49, "Rh 4d": 0.57, "Ge 4s": 0.033, "Ge 4p": 0.39}}, "ground_state": {"method": "r²SCAN", "program": "our DFT code", "energy_above_hull_meV_per_atom": 51, "magnetic_order": "ferromagnetic", "kind_of_order_is_decided_in_this_method": false}, "notes_on_the_results": {"notes": ["Within 1.5 eV of the Fermi level the density of states, per eV and atom and averaged over about 0.1 eV, is highest (1.52) at the lower end of that range. Within 1.5 eV of the Fermi level it is lowest (0.29) at +1.45 eV.", "The remaining notes are on the crystal's structure and ground state.", "The magnetic order is undecided, since the lowest states are too close to rank with confidence. DFT often gives a metal weak moments that the real one lacks, so this one's may not be real."]}, "run_times": {"this_property": ["Our DFT code, r²SCAN single point with density of states, 2 runs (10 atoms, 324 k-points, 1,792-point k-mesh for the density of states, spin-polarised): 91 to 92 s each on 16 vCPUs (AMD EPYC).", "Of these, the runs added for the analysis of the shells (methods run: r²SCAN) used 25 vCPU-minutes.", "Of these, the runs added for the analysis of the Fermi level (methods run: r²SCAN) used 24 vCPU-minutes.", "A calculation may also rest on runs that weren't added for it."]}}